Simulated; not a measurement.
{"formula": "MgTaPt6", "space_group": "P4/mmm", "property": "optical response and colour of a metal", "method": {"name": "r²SCAN", "program": "dft", "known_error": "In our tests on 21 metals, its reflectance near 633 nm missed the measured one by 4 percentage points in the median, but by 19 to 28 in copper, TiN and AuAl₂, and in an earlier test by 38 in VN."}, "notes": ["The spectrum is that of independent particles, without local fields or spin–orbit coupling. The free electrons' damping isn't calculated, but taken as 0.1 eV. The transitions between bands are smeared by 0.1 eV, and their lifetimes, which would smooth peaks and dips, are left out.", "A reflectance is a flat surface's at normal incidence, and the colour is that of its mirror reflection in daylight. They and ε are means over polarisations. The film is free-standing and has that mean ε, and the sunlight is AM1.5G. The sphere is far smaller than the wavelength, and a value for a range is a mean over photon energy. The dip is the lowest clear local minimum from 390 to 750 nm, and its place is only rough.", "The lowest plasmon is taken as the first energy at which ε₁ rises through zero with an ε₂ under 2, or under 5 if that zero is sharp. The strongest peak of energy loss can lie far higher. Over 8 eV ε₁ often grazes zero, so the plasmon can be many eV wide, and another zero could have counted. Its energy hasn't been tested against measurement."], "values": {"unscreened_plasma_energy_of_free_electrons_eV": 3.47, "least_unscreened_plasma_energy_over_polarisations_eV": 3.31, "polarisation_of_plasmon_and_onset": "none, as they are those of the mean ε", "lowest_plasmon_eV": 21.54, "interband_onset_eV": null, "reflectance_percent": {"450 nm": 65, "550 nm": 56, "633 nm": 56, "650 nm": 57}, "permittivity_at_633_nm": {"ε1": 8.8, "ε2": 29}, "dip_in_reflectance": {"wavelength_nm": 600, "reflectance_percent": 54}, "interband_ε2": {"0.5 eV": 14, "0.75 eV": 24, "1 eV": 29, "1.25 eV": 41, "1.5 eV": 37, "2 eV": 28, "3 eV": 24, "5 eV": 8.0}, "colour_CIELAB": {"L*": 80, "a*": 1, "b*": -7, "C*": 7}, "sunlight_absorbed_by_an_opaque_piece_percent": 41, "daylight_through_a_10_nm_film_percent": 13, "width_of_hyperbolic_range_eV": 0.0, "absorption_of_a_small_sphere_in_water_um2_per_um3": {"400 to 700 nm": 7.7, "700 to 1350 nm": 2.8}, "mean_interband_ε2_from_800_to_2500_nm": 30}, "structure": {"cell": {"a": 3.959, "c": 7.852}, "sites": [["Mg", "1a", 0, 0, 0], ["Ta", "1b", 0, 0, 0.5], ["Pt", "1c", 0.5, 0.5, 0], ["Pt", "1d", 0.5, 0.5, 0.5], ["Pt", "4i", 0, 0.5, 0.2551]], "relaxed_in": "r²SCAN", "starting_structure": "a calculated one from the Alexandria database"}, "ground_state": {"method": "r²SCAN", "program": "dft", "energy_above_hull_meV_per_atom": 0, "magnetic_order": "none"}, "notes_on_the_results": {"notes": ["The DFT code found the electrons' ground state again for the spectrum, with its own PAW datasets, at the structure that an earlier build had relaxed. The spectrum's ε₁ includes, at each photon energy, the part from the empty bands above those that are summed, and from the atoms' cores where their datasets allow that.", "The free electrons' plasma energy is 3.47 eV (3.5 across c and 3.3 along c). The mean ε₁ first rises through zero at 0.49 eV, but with an ε₂ of 23 that is too damped to count as a plasmon. The lowest zero that is sharp, or has little loss, is the plasmon at 21.54 eV.", "Up to 8 eV, the mean ε₂ of the transitions between bands has local peaks of 41 at 1.2 eV and 42 at 2.6 eV. It is already over 1 at 0.3 eV, the lowest energy that is looked at, so no onset is given. A clear window, in which it stays under 1 just above the plasmon, is looked for only where the plasmon lies under 5 eV.", "At 633 nm, depending on the polarisation, it reflects 58% across c and 52% along c, a contrast of 5 points by the unrounded values.", "The absorption of a small sphere of it in water has no strong, clear peak between 0.5 and 5 eV, but rises to 64 μm² per μm³ by 5 eV. The sphere's plasmon needs ε₁ near −3.5 and a small ε₂."]}, "run_times": {"this_property": ["r²SCAN single point with independent-particle optics (8 atoms, 486 k-points, 73 empty bands, k·p interpolation between the k-points): 65 s on 16 vCPUs (Intel Xeon)."]}}